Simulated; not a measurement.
{"formula": "Ag3(NO3)2(N3)", "space_group": "Cmc2_1", "property": "band gap under pressure", "method": {"name": "r²SCAN, from cells of slightly less and more volume with the shape and atoms relaxed, at 0 K", "program": "dft", "known_error": "In our tests of r²SCAN on nine mostly stiff crystals without moments, the gap's dE/d ln V was on average 1.0 eV from the measured one and its dE/dP 7 meV per GPa, though a soft crystal's error per GPa can be many times that."}, "notes": ["The remaining notes are on the crystal's structure and ground state.", "r²SCAN makes azides too stable beside N₂. So an azide can seem stable though the real one would release energy by giving off N₂.", "r²SCAN puts Cu's and Ag's filled d levels too high, so such a compound's gap is typically 0.8 to 1.5 eV too narrow, and can close."], "caution": "Some of these results are doubtful; see the notes after them.", "values": {"gap_slope_with_pressure_meV_per_GPa": null, "gap_slope_with_log_volume_eV": null, "least_direct_gap_slope_with_log_volume_eV": 2.03, "hydrostatic_bulk_modulus_GPa": 31.5}, "structure": {"cell": {"a": 13.205, "b": 5.857, "c": 9.278}, "sites": [["Ag", "4a", 0, 0.0774, 0], ["Ag", "8b", 0.1374, 0.4087, 0.4387], ["N", "4a", 0, 0.2939, 0.5876], ["N", "4a", 0, 0.3234, 0.713], ["N", "4a", 0, 0.3585, 0.8378], ["N", "8b", 0.1979, 0.1288, 0.1697], ["O", "8b", 0.1122, 0.1676, 0.2238], ["O", "8b", 0.2016, 0.0614, 0.0399], ["O", "8b", 0.2235, 0.3416, 0.7399]], "relaxed_in": "r²SCAN", "starting_structure": "a measured one from the Crystallography Open Database"}, "ground_state": {"method": "r²SCAN", "program": "dft", "energy_above_hull_meV_per_atom": 168, "band_gap_eV": 2.45, "magnetic_order": "none"}, "notes_on_the_results": {"notes": ["With 2% less and more volume (steps of 0.02 in ln V), and the shape and atoms relaxed, the pressure changes by +0.67 and −0.59 GPa, which is a bulk modulus of 31.5 GPa. Each 1% of volume changes a by 0.17%, b by 0.96% and c by −0.13%.", "The r²SCAN gap changes by −77 meV when squeezed and by +53 meV when stretched. Those make no single slope. The squeezed side alone gives a dE/d ln V of 3.84 eV and the stretched side 2.66, and neither counts as a result.", "The least direct gap changes by −44 meV when squeezed and by +37 meV when stretched, so its dE/d ln V is 2.03 eV and its dE/dP is −64.4 meV per GPa."]}, "run_times": {"this_property": ["r²SCAN relaxation in a fixed cell, 6 runs (28 atoms, 120 k-points): from 41 s (3 steps) to 76 s (8 steps) on 16 vCPUs (AMD EPYC), summing to 5.7 min.", "r²SCAN single point with band energies, 3 runs (28 atoms, bands at 40 k-points): from 17 s (45 k-points) to 18 s (24 k-points) on 16 vCPUs (AMD EPYC), summing to 53 s.", "Together these used 1.7 vCPU-hours."]}}